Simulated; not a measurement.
{"formula": "MgSiN2", "space_group": "Pna2_1", "property": "surface energy and band edges", "of": {"face": "(1 1 0)", "termination": "MgN, with Mg at 0.67 Å beneath it as cut"}, "method": {"name": "r²SCAN on a slab, with HSE06 for the band edges that are marked so", "program": "dft", "known_error": "In our tests on ten faces, ionisation energies were on average 0.4 eV off in HSE06 and 0.8 in r²SCAN, and up to 1.1 and 1.7 too low (MgO), and seven faces' affinities 0.3 and 0.4 eV off on average, and up to 0.9 and 1.2; the surface energy is untested."}, "notes": ["The band edges are the crystal's own, and leave out the face's states in the gap.", "The cut breaks 14.4 Mg–N (2.07 to 2.10 Å) and 4.8 Si–N (1.76 Å) bonds per nm², for the two new faces together.", "The slab is bare and stoichiometric. A learned potential (PET-OMat) chose its cut and starting positions, from which r²SCAN relaxed it, with its middle held. A reconstruction may have been missed.", "The remaining notes are on the crystal's structure and ground state.", "The gap in r²SCAN is typically 20 to 30% too narrow, by our tests."], "caution": "Some of these results are doubtful; see the notes after them.", "values": {"surface_energy_J_per_m2": 2.63, "ionisation_energy_eV": 5.14, "electron_affinity_eV": 0.39, "ionisation_energy_hse06_eV": 5.64, "electron_affinity_hse06_eV": 0.11, "gap_at_face_eV": 2.22, "filled_surface_states_above_valence_top_eV": 1.01, "empty_surface_states_below_conduction_bottom_eV": 1.53, "tensile_surface_stress_averaged_over_directions_N_per_m": 1.1, "outer_atoms_move_out_from_slab_middle_A": {"N": 0.11, "Mg": 0.13}}, "structure": {"cell": {"a": 5.271, "b": 6.454, "c": 4.985}, "sites": [["Mg", "4a", 0.0846, 0.1228, 0], ["Si", "4a", 0.0701, 0.6255, 0.0124], ["N", "4a", 0.0484, 0.5953, 0.3594], ["N", "4a", 0.1094, 0.1557, 0.423]], "relaxed_in": "r²SCAN", "starting_structure": "a calculated one from the Materials Project", "slab": {"atoms": 80, "thickness_A": 20.4, "surface_cell": {"a": 4.98, "b": 8.33, "gamma": 90.0}}}, "ground_state": {"method": "r²SCAN", "program": "dft", "energy_above_hull_meV_per_atom": 0, "magnetic_order": "none"}, "notes_on_the_results": {"notes": ["Relaxing moves Mg atoms by up to 1.2 Å, so the values are of a face that has rearranged, and may no longer end as it was cut.", "Those states suggest that broken Si–N bonds are left dangling, and a face that rebonds can have a far lower energy and other band edges.", "Another cut of this face, which the learned potential puts about as low or lower, wasn't calculated to the end or failed a check.", "The remaining notes are on the crystal's structure and ground state.", "Learned potentials relaxed some other structures of this formula and put them higher, and DFT didn't calculate them, so one may still be lower."]}, "run_times": {"this_property": ["The learned potential PET-OMat, screening and relaxations of candidate slabs, 3 runs (at most 128 atoms): from 92 s (1 face) to 8.1 min (13 faces) on 16 vCPUs, summing to 12 min.", "r²SCAN relaxation in a fixed cell, 6 runs (cell with vacuum): from 24 s (32 atoms, 16 k-points, 4 steps) to 2.6 min (48 atoms, 8 k-points, 4 steps) on 16 vCPUs, summing to 7.4 min.", "r²SCAN single point, 9 runs: from 5 s (16 atoms, 100 k-points) to 24 s (32 atoms, 20 k-points, cell with vacuum) on 4 vCPUs (AMD EPYC), summing to 1.9 min.", "r²SCAN single point, 9 runs: from 13 s (48 atoms, 15 k-points, cell with vacuum) to 6.1 min (80 atoms, 77 k-points, cell with vacuum) on 16 vCPUs, summing to 13 min.", "r²SCAN single point (160 atoms, 42 k-points, cell with vacuum): 13 min on 32 vCPUs (AMD EPYC).", "r²SCAN single point with band energies, 3 runs (cell with vacuum): from 41 s (48 atoms, 20 k-points, bands at 29 k-points) to 1.7 min (80 atoms, 15 k-points, bands at 22 k-points) on 16 vCPUs (AMD EPYC), summing to 3.1 min.", "r²SCAN single point with band energies, 2 runs (16 atoms, bands at 1 k-point): 4 s (54 k-points) and 9 s (36 k-points) on 4 vCPUs.", "HSE06 single point with band energies (16 atoms, 36 k-points, bands at 1 k-point): 28 s on 16 vCPUs (AMD EPYC).", "HSE06 single point, 3 runs (cell with vacuum): from 65 s (32 atoms, 6 k-points) to 2.9 min (48 atoms, 6 k-points) on 16 vCPUs (AMD EPYC), summing to 5.2 min.", "Together these used 18 vCPU-hours.", "These runs were for 5 cuts of its faces together."]}}